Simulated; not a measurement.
{"formula": "Ni2PdSi4", "space_group": "R-3m", "property": "Bader charges", "method": {"name": "r²SCAN, with Bader's analysis of the density", "program": "our DFT code", "known_error": "In our tests on over 100 crystals, our DFT code's and VASP's mean charges of an element differed by 0.01 e in the median, and by about 0.3 e at most, in perchlorates, where our DFT code's match a calculation with all the electrons."}, "notes": ["Sites are numbered by element in the order of the structure's list, and are given only where an element's atoms differ by 0.05 e or more.", "A Bader charge is not an oxidation state: in a salt it's usually smaller, and in an alloy it also counts how the atoms share the space.", "Our own script averages the atoms' charges, and gives any maximum of the density on a bond between two like atoms of a non-metal or metalloid to those atoms.", "Electrons between the atoms, as in an electride, count as an atom's unless the density has a maximum there."], "structure": {"cell": {"a": 3.672, "c": 24.405}, "sites": [["Ni", "6c", 0, 0, 0.1033], ["Pd", "3a", 0, 0, 0], ["Si", "6c", 0, 0, 0.1974], ["Si", "6c", 0, 0, 0.3953]], "relaxed_in": "r²SCAN", "starting_structure": "a calculated one from the Alexandria database"}, "values": {"mean_charges_e": {"Ni": -0.97, "Pd": -0.45, "Si": 0.6}, "charges_of_unlike_sites_e": {"Si1": 0.64, "Si2": 0.55}, "mean_basin_volumes_Å3": {"Ni": 13.0, "Pd": 18.2, "Si": 12.7}}, "ground_state": {"method": "r²SCAN", "program": "our DFT code", "energy_above_hull_meV_per_atom": 23, "magnetic_order": "none"}, "run_times": {"this_property": ["Our DFT code, r²SCAN single point with Bader charges (7 atoms, 968 k-points): 36 s on 4 vCPUs (AMD EPYC)."]}}